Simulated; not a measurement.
{"formula": "CoPdAs6", "space_group": "C2/m", "property": "electric field gradients and quadrupole couplings", "method": {"name": "r²SCAN", "program": "dft", "known_error": "In our tests on 74 crystals, none a known magnet or with a U, 83 quadrupole couplings lay typically 10% from the measured ones, but small ones can be far off, and in four salts with nearly degenerate d orbitals Fe's Mössbauer splittings were mostly 1.6 to 3 times too large."}, "notes": ["The gradients are for atoms at rest. Vzz is the tensor's principal value of largest size. A coupling is the size of eQVzz/h, for the isotope's tabulated quadrupole moment Q (Stone, IAEA, INDC(NDS)-0833, 2021). A site's number counts its element's sites in the structure's order.", "The gradients are those of the magnetic state, whose order, uneven filling of the orbitals or slight distortion can give a site a gradient or an asymmetry that the structure's symmetry forbids. Where it makes a site's atoms differ, the largest is given. An NQR line leaves out the hyperfine field of that order, which would split it.", "The remaining notes are on the crystal's structure and ground state.", "r²SCAN puts the magnetic metals Cr, Fe and Co too low in energy beside many of their compounds, so one that has been made can seem unstable, most of all where that element is among its competing phases."], "caution": "Some of these results are doubtful; see the notes after them.", "structure": {"cell": {"a": 11.855, "b": 8.42, "c": 8.451, "beta": 134.5}, "sites": [["Co", "4e", 0.25, 0.25, 0], ["Pd", "4f", 0.25, 0.25, 0.5], ["As", "4i", 0.1436, 0, 0.2861], ["As", "4i", 0.1509, 0, 0.9902], ["As", "8j", 0.0119, 0.3484, 0.6592], ["As", "8j", 0.1513, 0.3525, 0.1408]], "relaxed_in": "r²SCAN", "starting_structure": "a calculated one from the Alexandria database"}, "values": {"sites": {"Co": {"Vzz_1e21_V_per_m2": -2.15, "asymmetry": 0.48, "isotope": "59Co", "quadrupole_coupling_size_MHz": 21.8, "highest_NQR_line_MHz": 4.56}, "Pd": {"Vzz_1e21_V_per_m2": null}, "As1": {"Vzz_1e21_V_per_m2": 7.94, "asymmetry": 0.89, "Vzz_axis": "along a", "isotope": "75As", "quadrupole_coupling_size_MHz": 59.7, "highest_NQR_line_MHz": 33.5}, "As2": {"Vzz_1e21_V_per_m2": -14.6, "asymmetry": 0.55, "Vzz_axis": "along b", "isotope": "75As", "quadrupole_coupling_size_MHz": 110, "highest_NQR_line_MHz": 57.5}, "As3": {"Vzz_1e21_V_per_m2": -11.0, "asymmetry": 0.79, "Vzz_axis": "at 22° to its shortest bond (to Co)", "isotope": "75As", "quadrupole_coupling_size_MHz": 83.1, "highest_NQR_line_MHz": 45.6}, "As4": {"Vzz_1e21_V_per_m2": -11.5, "asymmetry": 0.72, "Vzz_axis": "at 18° to its shortest bond (to Co)", "isotope": "75As", "quadrupole_coupling_size_MHz": 86.4, "highest_NQR_line_MHz": 46.8}}}, "ground_state": {"method": "r²SCAN", "program": "dft", "energy_above_hull_meV_per_atom": 49, "magnetic_order": "ferromagnetic", "kind_of_order_is_decided_in_this_method": false}, "notes_on_the_results": {"notes": ["In 10²¹ V/m², Vzz comes out as −1.33 (asymmetry 0.89) at Pd. That isn't given as a value, since it's what is left of large parts that cancel, on which our codes have disagreed.", "By Löwdin's projections, As2's p orbital along the axis of Vzz holds 1.27 electrons, and the two across it 1.04 each on average; As3's p orbital along the axis of Vzz holds 1.24 electrons, and the two across it 1.05 each on average; As4's p orbital along the axis of Vzz holds 1.24 electrons, and the two across it 1.05 each on average. These counts move charge from anions to cations, so they compare only between sites with like neighbours, and to about 0.03 electron. In our tests such counts followed large changes of a gradient, but not always those of about 10%.", "At Co, a coarser mesh of k-points may change the gradient by up to a quarter, or by 0.04 × 10²¹ V/m² where it is small.", "Where the asymmetry is near 1, Vzz's sign and axis say little.", "The remaining notes are on the crystal's structure and ground state.", "The magnetic order is undecided, since the lowest states are too close to rank with confidence. DFT often gives a metal weak moments that the real one lacks, so this one's may not be real."]}, "run_times": {"this_property": ["r²SCAN single point with electric field gradients, 2 runs (16 atoms, spin-polarised): 90 s (288 k-points) and 6.2 min (9×9×9 k-mesh) on 16 vCPUs.", "r²SCAN single point (16 atoms, 288 k-points, spin-polarised): 74 s on 16 vCPUs (AMD EPYC).", "Together these used 2.4 vCPU-hours."]}}